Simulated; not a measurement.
{"formula": "C10H18Cl2CoN6", "space_group": "P-1", "property": "effective masses", "method": {"name": "r²SCAN+rVV10 without spin–orbit coupling or phonons, as the bare bands' conductivity masses, averaged over each edge's carriers at 300 K", "program": "The DFT code and BoltzTraP2 26.3.1"}, "notes": ["A carrier's mass is the harmonic mean over directions.", "The distance to the next band is the least at one k-point, among the states within 0.1 eV of the edge.", "The moments are held in their order, which a real crystal may have lost at 300 K. Another order, even of nearly the same energy, can halve or double a heavy mass.", "Values are capped at 50 mₑ. A heavier mass is only rough, and the interpolation's noise can make it far too light.", "Coordinates of k are in the reciprocal axes of the conventional cell.", "The remaining notes are on the crystal's structure and ground state.", "Without a U, the gap in r²SCAN+rVV10 of a compound with moments on an open d shell can be several times too narrow.", "r²SCAN+rVV10 can choose the wrong magnetic order, or give one to a crystal that really has none."], "caution": "Some of these results are doubtful; see the notes after them.", "structure": {"cell": {"a": 9.063, "b": 8.938, "c": 9.884, "alpha": 93.9, "beta": 105.96, "gamma": 108.68}, "sites": [["Co", "2i", 0.1436, 0.2677, 0.3418], ["C", "2i", 0.0436, 0.9367, 0.1595], ["C", "2i", 0.1197, 0.7739, 0.4507], ["C", "2i", 0.1281, 0.8415, 0.1237], ["C", "2i", 0.1359, 0.1067, 0.8694], ["C", "2i", 0.1614, 0.7201, 0.5903], ["C", "2i", 0.2794, 0.6322, 0.7821], ["C", "2i", 0.2941, 0.9349, 0.1761], ["C", "2i", 0.2915, 0.6681, 0.6501], ["C", "2i", 0.3843, 0.5723, 0.891], ["C", "2i", 0.4419, 0.9003, 0.1695], ["N", "2i", 0.0611, 0.6819, 0.0503], ["N", "2i", 0.0733, 0.7146, 0.6812], ["N", "2i", 0.1527, 0.0804, 0.2309], ["N", "2i", 0.1462, 0.6598, 0.7957], ["N", "2i", 0.3031, 0.0767, 0.2401], ["N", "2i", 0.4197, 0.6649, 0.5974], ["H", "2i", 0.023, 0.6772, 0.3688], ["H", "2i", 0.0634, 0.3575, 0.9852], ["H", "2i", 0.0981, 0.6073, 0.1145], ["H", "2i", 0.1094, 0.6605, 0.8869], ["H", "2i", 0.1662, 0, 0.8511], ["H", "2i", 0.2274, 0.8125, 0.4148], ["H", "2i", 0.1792, 0.1873, 0.7988], ["H", "2i", 0.0768, 0.8742, 0.4581], ["H", "2i", 0.2026, 0.166, 0.9801], ["H", "2i", 0.3414, 0.5546, 0.9836], ["H", "2i", 0.4079, 0.1731, 0.3035], ["H", "2i", 0.3867, 0.4588, 0.8446], ["H", "2i", 0.3904, 0.6615, 0.4901], ["H", "2i", 0.452, 0.7976, 0.2203], ["H", "2i", 0.4491, 0.5658, 0.617], ["H", "2i", 0.437, 0.8725, 0.0584], ["H", "2i", 0.4466, -0.0032, 0.7767], ["H", "2i", 0.5113, 0.656, 0.928], ["Cl", "2i", 0.2699, 0.4788, 0.2468], ["Cl", "2i", 0.2783, 0.261, 0.5653]], "relaxed_in": "r²SCAN+rVV10", "starting_structure": "a measured one from the Crystallography Open Database"}, "values": {"electron_mass_mₑ": "over 50", "electron_masses_by_direction_mₑ": {"along b": "over 50", "at 10° from [10−1]": "over 50", "at 19° from [101]": "over 50"}, "electron_density_of_states_mass_mₑ": 18, "effective_density_of_conduction_states_at_300_K_per_cm3": 1.9e+21, "conduction_bottom_at": "zone-boundary point k = (−0.5, 0.5, 0.5)", "distance_to_the_next_conduction_band_of_its_spin_eV": 0.34, "hole_mass_mₑ": 31, "hole_masses_by_direction_mₑ": {"at 4° from a": 15, "at 11° from the normal to the ac plane": 37, "normal to the ab plane": "over 50"}, "hole_density_of_states_mass_mₑ": 11, "effective_density_of_valence_states_at_300_K_per_cm3": 8.8e+20, "valence_top_at": "zone-boundary point k = (0, 0.5, 0)", "distance_to_the_next_valence_band_of_its_spin_eV": 0.09}, "ground_state": {"method": "r²SCAN+rVV10", "program": "dft", "energy_above_hull_meV_per_atom": 156, "magnetic_order": "antiferromagnetic"}, "notes_on_the_results": {"notes": ["The conduction band comes within 0.02 eV of its bottom at the zone-boundary point k = (0, 0.5, 0) too.", "Electrons, whose edge lies at the zone-boundary point k = (−0.5, 0.5, 0.5): 91 mₑ along b, 840 at 10° from [10−1] and 1500 at 19° from [101], with a harmonic mean of 230. Their band comes within 0.02 eV of that edge at the zone-boundary point k = (0, 0.5, 0), where the gap counts as direct. Their density-of-states mass, with all bands and valleys, is 18.0 mₑ. At the edge's own wavevector, the next band of its spin lies 0.39 eV higher. Among the states within 0.1 eV of the edge, that vertical distance falls to about 0.34 eV.", "Holes, whose edge lies at the zone-boundary point k = (0, 0.5, 0): 15.0 mₑ at 4° from a, 37.1 at 11° from the normal to the ac plane and 480 normal to the ab plane, with a harmonic mean of 31.3. Their density-of-states mass, with all bands and valleys, is 10.8 mₑ. At the edge's own wavevector, the next band of its spin lies 0.20 eV lower. Among the states within 0.1 eV of the edge, that vertical distance falls to about 0.09 eV.", "HSE06 puts the conduction bottom at zone-boundary point k = (0.5, 0, −0.5), so the electrons' masses may differ from these.", "HSE06 puts the valence top at zone-boundary point k = (0.5, 0, −0.5), so the holes' masses may differ from these.", "The gap of these bands, 1.99 eV, is well under HSE06's, 3.92, but HSE06 can overstate the gaps of such compounds, so either may be the nearer.", "The remaining notes are on the crystal's structure and ground state.", "Its volume ends 6% smaller than in the measured structure from which it began. The calculation leaves out thermal and zero-point expansion."], "on_the_method": {"known_error": "We have no test on magnets or on crystals of molecules or on bands as narrow as its electrons' and holes', whose masses depend strongly on the functional, and whose real carriers often hop as small polarons."}}, "run_times": {"this_property": ["r²SCAN+rVV10 single point with band energies, 4 runs (74 atoms, 60 k-points, spin-polarised): from 2.1 min (bands at 40 k-points) to 8.2 min (bands at 320 k-points) on 16 vCPUs, summing to 21 min.", "BoltzTraP2, band interpolation and Boltzmann transport (74 atoms, 14 bands, 50 irreducible k-points): 3 s on 4 vCPUs (Intel Xeon).", "Together these used 5.6 vCPU-hours."]}}